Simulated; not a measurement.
{"material": "GaN with B on 8.33% of the cation sites, as a (0001) film at -2% biaxial strain", "series": ["GaN with 4 X on cation sites, in a cell of 48 formula units, as a film at -2% strain: the element X changes", "Wurtzites with 4 B on cation sites, in a cell of 48 formula units, as a film at -2% strain: the host changes", "GaN with n B on cation sites, in a cell of 48 formula units, as a film at -2% strain: the number n changes", "GaN with 4 B on cation sites, in a cell of 48 formula units, as a film: the strain changes"], "method": "Plane-wave PAW DFT in our DFT code, with static nuclei, in a neutral periodic cell of 48 formula units, Ga44B4N48. Structures were searched with the learned potential PET-MAD, which also proposed the steps, and relaxed on r²SCAN+rVV10's forces at the k-point (¼, ¼, ¼). Values in r²SCAN, PBEsol and LDA are each relaxed again in that functional, on its own lattice, and HSE06's are single points on the r²SCAN+rVV10 structures. Energies, gaps and charges are taken on four k-points that include Γ, after a search for lower electronic states, which also tries spin in the main method, and in the others if the gap is narrow. A gap is between the last filled and the first empty level there, a defect's included. The smooth cutoff is centred at 570 eV, or 510 eV in HSE06. The film is a bulk cell with no surfaces, whose plane is held at this strain from the same composition's stress-free wurtzite phase (positive is tensile). Its height is free. The cations are in one fixed quasi-random arrangement. Coordinations are Hoppe's effective ones, with their weighted bond lengths. The dopants' and vacancies' sites aren't searched again in the reversed state, so it can differ in energy. Uniform reversal is a climbing elastic band on which the columns of atoms along c are held in step. The atoms are otherwise free. A barrier is its top over the starting state. That top wasn't tested for a second unstable direction, so a lower way may lie beside it. The polarisation is half the charge that a reversal moves along c, by Berry phases. Those phases, and the images' and the reversed state's energies, are at (¼, ¼, ¼). The steepest slope is the field along c at which the band's own path would run downhill throughout. Nothing is relaxed in a field, so it only estimates the intrinsic coercive field. Real films switch by nuclei and moving walls, at lower fields. The free path holds no atoms, and its barrier depends on the cell's size. It was searched with PET-MAD, on which its way between the saddles rests. The other methods have only the saddle that is highest in the main one.", "known_errors": ["The checks against measurements give mean differences, for r²SCAN+rVV10 unless another method is named. Our marks were set beforehand. A value's is in brackets, and changes between compositions or stresses have to be within 50% of their size, with 80% going the right way.", "The polarisation, against the remanent one of AlScN, AlBN, AlYN, AlGdN, GaScN and ZnMgO films: 7% off on 15 values (mark 10%); the changes are 37% off; 6 of 6 go the right way. This met our marks.", "The steepest slope of a uniform reversal's energy against its polarisation, in stress-free cells, against alloy films' coercive fields: 4.0 times as large on 9 values (mark 50%). This missed our marks. In clamped AlScN it's 6 times. Films switch by nuclei and moving walls.", "That slope's relative changes, against those of coercive fields: the changes are 39% off; 12 of 14 go the right way. This met our marks.", "Barriers have no measured values. Other dopants weren't checked, nor the effects of vacancies.", "VASP's r²SCAN+rVV10 differs by 1% on 6 barriers (of 228 meV per formula unit on average).", "In undoped crystals, on 24 barriers (of 409 meV per formula unit on average), the differences from the RPA are 3% for r²SCAN+rVV10, 4% for r²SCAN, 8% for PBEsol, 4% for LDA and 2% for HSE06.", "The free path is searched twice, the second time harder, and the lower sound one is kept. ", "Our DFT code warns that the Berry phases' mesh is coarse, but 2×2×4 k-points changed 7 polarisations by 0.2% at most.", "Another quasi-random arrangement of the dopants changed 12 uniform barriers by 4% on average, and 19 meV per formula unit at most."], "starting_state": {"r²SCAN+rVV10": {"a_A": 3.063, "c_A": 5.144, "c_over_a": 1.68, "mean_u": 0.3723, "least_and_most_buckling_of_a_column_A": [0.59, 0.79], "volume_per_cation_site_A3": 20.89, "by_element": {"Ga": {"coordination": 4.0, "bond_A": 1.919, "bader_charge_e": 1.67}, "B": {"coordination": 3.9, "bond_A": 1.628, "bader_charge_e": 2.22}, "N": {"coordination": 3.7, "bond_A": 1.869, "bader_charge_e": -1.72}}, "mean_stress_in_the_plane_GPa": -10.3}, "gap_eV": {"r²SCAN+rVV10": 2.64, "HSE06": 3.57}}, "uniform_reversal": {"by the layered hexagonal structure": {"motion": "Each buckled layer flattens, and buckles the other way.", "barrier_meV_per_formula_unit": {"r²SCAN+rVV10": 555.7, "r²SCAN": 526.1, "PBEsol": 531.5, "LDA": 569.5, "HSE06": 530.3}, "polarisation_uC_per_cm2": {"r²SCAN+rVV10": 146.4, "r²SCAN": 145.4, "PBEsol": 146.1, "LDA": 149.4}, "steepest_slope_as_a_field_there_and_back_MV_per_cm": {"r²SCAN+rVV10": [47.9, 48.3], "r²SCAN": [47.7, 48.3], "PBEsol": [48.9, 49.3], "LDA": [52.8, 52.9]}, "reversed_state's_energy_meV_per_formula_unit": {"r²SCAN+rVV10": -0.1, "r²SCAN": -0.2, "PBEsol": -0.1, "LDA": -0.1}, "r²SCAN+rVV10": {"anions'_mean_travel_against_the_cations_A": 1.314, "effective_charge_of_an_anion_over_that_travel_e": -2.91, "images": {"charge_switched_uC_per_cm2": [0.0, 3.5, 17.3, 39.5, 68.5, 103.4, 146.1, 188.9, 225.2, 256.8, 277.9, 289.7, 292.8], "energy_meV_per_formula_unit": [0.0, 19.6, 102.6, 237.2, 389.8, 513.9, 557.0, 514.5, 388.2, 218.6, 87.6, 17.5, -0.1], "largest_force_left_eV_per_A": 0.04}}, "top": {"r²SCAN+rVV10": {"a_A": 3.063, "c_A": 5.651, "c_over_a": 1.845, "mean_u": 0.4996, "least_and_most_buckling_of_a_column_A": [-0.02, 0.03], "volume_per_cation_site_A3": 22.95, "by_element": {"Ga": {"coordination": 3.2, "bond_A": 1.844, "bader_charge_e": 1.67}, "B": {"coordination": 3.0, "bond_A": 1.464, "bader_charge_e": 2.29}, "N": {"coordination": 2.7, "bond_A": 1.755, "bader_charge_e": -1.72}}, "mean_stress_in_the_plane_GPa": -17.1}, "gap_eV": {"r²SCAN+rVV10": 2.48, "HSE06": 3.34}}}}, "lowest_free_path_found": {"search": "PET-MAD relaxed 10 paths, towards 1 reversed state. The one that was kept, by its r²SCAN+rVV10 top, began as the route by the layered hexagonal structure, taken by single columns. It has 23 high summits in PET-MAD, of which r²SCAN+rVV10 refined 1.", "barrier_meV_per_formula_unit": {"r²SCAN+rVV10": 125.7, "r²SCAN": 117.8, "PBEsol": 120.6, "LDA": 130.2, "HSE06": 115.5}, "r²SCAN+rVV10": {"barrier_eV_per_cell": 6.03, "barrier_over_the_lowest_uniform_one": 0.23, "columns_at_the_top": {"under a fifth of the way": 9, "on their way": 2, "over four fifths of the way": 13}}, "top": {"r²SCAN+rVV10": {"a_A": 3.063, "c_A": 5.281, "c_over_a": 1.724, "mean_u": 0.522, "least_and_most_buckling_of_a_column_A": [-0.82, 0.84], "volume_per_cation_site_A3": 21.45, "by_element": {"Ga": {"coordination": 3.9, "bond_A": 1.913, "bader_charge_e": 1.68}, "B": {"coordination": 3.7, "bond_A": 1.585, "bader_charge_e": 2.25}, "N": {"coordination": 3.5, "bond_A": 1.846, "bader_charge_e": -1.72}}, "mean_stress_in_the_plane_GPa": -11.5}, "gap_eV": {"r²SCAN+rVV10": 2.38, "HSE06": 3.28}}}, "changes": {"from": "GaN with B on 8.33% of the cation sites, as a (0001) film at 0% biaxial strain", "the barrier to uniform reversal by the layered hexagonal structure, in meV per formula unit": {"r²SCAN+rVV10": 70.6, "r²SCAN": 55.5, "PBEsol": 62.4, "LDA": 71.7, "HSE06": 53.5, "methods_agree_on_the_sign": "yes"}, "the barrier on the lowest free path found, in meV per formula unit": {"r²SCAN+rVV10": 8.3, "r²SCAN": 7.6, "PBEsol": 10.0, "LDA": 11.0, "HSE06": 8.5, "methods_agree_on_the_sign": "yes"}, "the polarisation that reverses by the layered hexagonal structure, in μC/cm²": {"r²SCAN+rVV10": 8.1, "r²SCAN": 7.8, "PBEsol": 8.2, "LDA": 8.6, "methods_agree_on_the_sign": "yes"}}, "r²SCAN+rVV10_structure_at_the_top_by_the_layered_hexagonal_structure": {"cell_A": [[9.188, 0.0, 0.0], [0.0, 10.609, 0.0], [0.0, 0.0, 11.302]], "fractional_positions": {"Ga": "0.9970 0.0011 0.9688; 0.1650 0.2480 0.9660; 0.9911 0.1718 0.2305; 0.1667 0.4163 0.2442; 0.0168 0.9962 0.4645; 0.1848 0.2444 0.4662; 0.0091 0.1628 0.6763; 0.1926 0.4213 0.6919; 0.9942 0.4972 0.9605; 0.1542 0.7434 0.0202; 0.9882 0.6644 0.2530; 0.1604 0.9201 0.2107; 0.0118 0.5014 0.4776; 0.1847 0.7495 0.4537; 0.0070 0.6708 0.7079; 0.1714 0.9181 0.7490; 0.3379 0.9976 0.0120; 0.5110 0.2502 0.9962; 0.3342 0.1648 0.2185; 0.5073 0.4318 0.2255; 0.4873 0.2503 0.4354; 0.3415 0.1787 0.7353; 0.3362 0.4924 0.0012; 0.5062 0.7496 0.9755; 0.3458 0.6672 0.2009; 0.5038 0.9098 0.2402; 0.4884 0.7442 0.4624; 0.3384 0.6571 0.7551; 0.4903 0.9225 0.7151; 0.6670 0.0030 0.9600; 0.8330 0.2456 0.8940; 0.6761 0.1705 0.2235; 0.8275 0.4288 0.2057; 0.6508 0.0032 0.4709; 0.8339 0.2566 0.4872; 0.6530 0.1795 0.6785; 0.8327 0.4229 0.6947; 0.6603 0.4965 0.9270; 0.8280 0.7448 0.9581; 0.8252 0.9079 0.2622; 0.6422 0.4952 0.4929; 0.8302 0.7446 0.4827; 0.6522 0.6657 0.6920; 0.8309 0.9191 0.6754", "B": "0.3365 0.9935 0.4543; 0.4973 0.4180 0.7187; 0.3336 0.4974 0.4481; 0.6687 0.6685 0.2316", "N": "0.9936 0.0009 0.2539; 0.1654 0.2456 0.2576; 0.0027 0.1702 0.4817; 0.2000 0.4239 0.4651; 0.0123 0.9898 0.6792; 0.1794 0.2510 0.6742; 0.0046 0.1629 0.9246; 0.1630 0.4159 0.9714; 0.9936 0.4921 0.2659; 0.1639 0.7465 0.2135; 0.0060 0.6751 0.4470; 0.2009 0.9221 0.4582; 0.0164 0.5036 0.6717; 0.1692 0.7465 0.7601; 0.9822 0.6569 0.0137; 0.1609 0.9156 0.0010; 0.3384 0.9938 0.1942; 0.5058 0.2562 0.2328; 0.3388 0.1308 0.4454; 0.4713 0.4274 0.4305; 0.3371 0.0119 0.7718; 0.4938 0.2834 0.6978; 0.3338 0.1724 0.0083; 0.5173 0.4191 0.0088; 0.3273 0.4963 0.1951; 0.5271 0.7347 0.2421; 0.3325 0.6339 0.4559; 0.4716 0.9196 0.4469; 0.3639 0.4844 0.7581; 0.4812 0.7555 0.6952; 0.3353 0.6680 0.0008; 0.5119 0.9144 0.0079; 0.6653 0.0076 0.2615; 0.8335 0.2588 0.1727; 0.6592 0.1785 0.4828; 0.8275 0.4264 0.5012; 0.6551 0.0041 0.6692; 0.8363 0.2463 0.7081; 0.6561 0.1666 0.9190; 0.8354 0.4207 0.8990; 0.6706 0.5325 0.2192; 0.8042 0.7379 0.2419; 0.6571 0.6671 0.5077; 0.8322 0.9181 0.4690; 0.6349 0.4869 0.6994; 0.8321 0.7472 0.6985; 0.6603 0.6672 0.9145; 0.8317 0.9138 0.9684"}}, "run_times": ["one route's r²SCAN+rVV10 relaxations and elastic bands in our DFT code, with starts and steps from PET-MAD (96 atoms): 4,504 s on 8 vCPUs (Intel Xeon).", "a search for paths with PET-MAD, and its r²SCAN+rVV10 saddles in our DFT code, 2 runs (96 atoms): 2,336 to 5,226 s each on 16 vCPUs (AMD EPYC, Intel Xeon).", "r²SCAN+rVV10 single points in our DFT code, with a search for lower electronic states and Bader charges (96 atoms): 569 s on 8 vCPUs (Intel Xeon).", "the phases, bands and saddle relaxed again in r²SCAN, in our DFT code, with steps from PET-MAD (96 atoms): 1,166 s on 8 vCPUs (Intel Xeon).", "r²SCAN single points in our DFT code, with a search for lower electronic states (96 atoms): 127 s on 8 vCPUs (Intel Xeon).", "the phases, bands and saddle relaxed again in PBEsol, in our DFT code, with steps from PET-MAD (96 atoms): 576 s on 8 vCPUs (AMD EPYC).", "PBEsol single points in our DFT code, with a search for lower electronic states (96 atoms): 53 s on 8 vCPUs (AMD EPYC).", "the phases, bands and saddle relaxed again in LDA, in our DFT code, with steps from PET-MAD (96 atoms): 690 s on 8 vCPUs (Intel Xeon).", "LDA single points in our DFT code, with a search for lower electronic states (96 atoms): 168 s on 8 vCPUs (Intel Xeon).", "HSE06 single points in our DFT code, with a search for lower electronic states (96 atoms): 28 s on one H100.", "r²SCAN+rVV10 single points in our DFT code, with a search for lower electronic states and Berry phases (96 atoms): 148 s on 8 vCPUs (AMD EPYC).", "r²SCAN single points in our DFT code, with a search for lower electronic states and Berry phases (96 atoms): 244 s on 8 vCPUs (Intel Xeon).", "PBEsol single points in our DFT code, with a search for lower electronic states and Berry phases (96 atoms): 134 s on 8 vCPUs (Intel Xeon).", "LDA single points in our DFT code, with a search for lower electronic states and Berry phases (96 atoms): 200 s on 8 vCPUs (Intel Xeon)."]}